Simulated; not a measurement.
{"formula": "Ba2Ag4SnSb3", "space_group": "P-4m2", "property": "orbital make-up of the electronic states", "method": {"name": "r²SCAN+rVV10, with Löwdin's projections of the states", "program": "our DFT code", "known_error": "In our tests on 61 crystals, our DFT code and VASP agreed within 0.05 eV on a centre and 1 point on a share nine times in ten, but another choice of orbitals often changes a share by 10 to 60% of itself, and typically moves a centre by 0.1 eV, or by 0.3 for an early metal's d and 0.7 for a metal's p."}, "notes": ["Our DFT code projects the states on free atoms' orbitals, made orthogonal by Löwdin's method, and our own script averages over energy, so counts and shares are approximate.", "A shell's centre is the mean energy of the middle 80% of its filled states, over all its element's atoms, and its marks are the means around their 10% and 90% points. Its count includes its share of the bonds, so a formally empty shell has one too.", "Energies are from the Fermi level, and states are counted down to −12 eV, or −17 for Ba 5p, Sn 5s, Sn 5p, Sb 5s and Sb 5p. A shell may have gaps between its marks, so its centre is a mean and needn't be a level. Weight in a distant band can pull a mark far out, and the centre too.", "Densities of states are of both spins, and are converged to about 5%, except beside narrow peaks and in dips. Those at the Fermi level are averaged over about 0.1 eV, so beside a steep edge they take in its tail.", "The rest of the states lies in shells that aren't named, such as most elements' outer s, or in no orbital, as between the atoms. Most metals' empty p shells aren't projected on, so their neighbours' counts and shares take in part of that weight.", "The empty d shell of Ba is projected on for the shares, and not for the counts.", "The d shell of Ba is wide enough to take in part of the neighbours' states, so its weight at the Fermi level can be too high.", "These states are calculated without spin–orbit coupling, which would split Ba 5p, Sb 5p and Sn 5p."], "values": {"filled_shells": {"Ba 5p": {"electrons_per_atom": 6.0, "centre_eV": -13.66, "lower_mark_eV": -13.8, "upper_mark_eV": -13.3}, "Ag 4d": {"electrons_per_atom": 9.8, "centre_eV": -4.9, "lower_mark_eV": -5.5, "upper_mark_eV": -3.8}, "Sn 5s": {"electrons_per_atom": 1.7, "centre_eV": -6.89, "lower_mark_eV": -9.2, "upper_mark_eV": -1.9}, "Sn 5p": {"electrons_per_atom": 3.0, "centre_eV": -2.66, "lower_mark_eV": -7.0, "upper_mark_eV": -0.5}, "Sb 5s": {"electrons_per_atom": 1.7, "centre_eV": -9.31, "lower_mark_eV": -10.4, "upper_mark_eV": -4.3}, "Sb 5p": {"electrons_per_atom": 4.2, "centre_eV": -2.52, "lower_mark_eV": -5.6, "upper_mark_eV": -0.6}}, "states_at_the_fermi_level_per_eV_per_atom": 0.31, "mean_states_per_eV_per_atom_in_ranges_from_the_fermi_level": {"−1.5 to 0 eV": 0.52, "−0.3 to 0 eV": 0.38, "0 to 0.3 eV": 0.2, "0 to 1.5 eV": 0.17}, "shares_at_the_fermi_level_percent": {"Sb 5p": 46, "Sn 5p": 18, "Ba 5d": 15, "Ag 4d": 11, "Sb 5s": 2, "Sn 5s": 1, "the rest": 6}, "states_at_the_fermi_level_per_eV_per_atom_of_its_element": {"Ba 5d": 0.24, "Ag 4d": 0.085, "Sn 5s": 0.037, "Sn 5p": 0.55, "Sb 5s": 0.021, "Sb 5p": 0.48}}, "structure": {"cell": {"a": 4.755, "c": 11.785}, "sites": [["Ba", "2g", 0, 0.5, 0.24], ["Ag", "1a", 0, 0, 0], ["Ag", "1b", 0.5, 0.5, 0], ["Ag", "2g", 0, 0.5, 0.6357], ["Sn", "1c", 0.5, 0.5, 0.5], ["Sb", "1d", 0, 0, 0.5], ["Sb", "2g", 0, 0.5, 0.8678]], "relaxed_in": "r²SCAN+rVV10", "starting_structure": "a calculated one from the Alexandria database"}, "ground_state": {"method": "r²SCAN+rVV10", "program": "our DFT code", "energy_above_hull_meV_per_atom": 3, "magnetic_order": "none"}, "notes_on_the_results": {"notes": ["Within 1.5 eV of the Fermi level the density of states, per eV and atom and averaged over about 0.1 eV, is highest (0.68) at −1.35 eV. Within 1.5 eV of the Fermi level it is lowest (0.11) at +0.95 eV."]}, "run_times": {"this_property": ["Our DFT code, r²SCAN+rVV10 single point with density of states, 2 runs (10 atoms, 192 k-points, 1,176-point k-mesh for the density of states): 40 to 41 s each on 16 vCPUs (AMD EPYC).", "Of these, the runs added for the analysis of the shells (methods run: r²SCAN+rVV10) used 11 vCPU-minutes.", "Of these, the runs added for the analysis of the Fermi level (methods run: r²SCAN+rVV10) used 11 vCPU-minutes.", "A calculation may also rest on runs that weren't added for it."]}}